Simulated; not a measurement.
{"formula": "Sr2LaMg", "space_group": "P4mm", "property": "relaxed structure and formation energy", "method": {"name": "r²SCAN", "program": "dft", "known_error": "On alloys and other crystals with few anions or none in our tests, it missed measured formation enthalpies by 0.05 eV per atom and volumes by 1.5% on average. Its competing phases and elements may have used any of our builds. Put on one zero, their energies agreed within 0.13 meV per atom in nine of ten, but about one magnetic run in fifty ended in another state."}, "notes": ["A learned potential took the relaxation's first steps, and DFT finished it. No distortion of lower symmetry was looked for, except any that an order of spins or orbitals brings, so the crystal may be unstable against one.", "The hull is built from a list of measured and predicted phases of these elements, in the same method. Most of those were relaxed by a learned potential and then loosely by DFT, which in a few left the potential's cell as it was.", "The states at the Fermi level are averaged over about 0.1 eV.", "A label such as Sr1 counts that element's sites, in the structure's order.", "The formation energy is relative to fcc Sr (ferromagnetic in r²SCAN, unlike the real metal; the moments lower that metal by about 8 meV per Sr atom), double hcp La and hcp Mg.", "Our list of phases has no other structure of this formula, so none was compared.", "r²SCAN can give a metal moments that are too large, or that the real one lacks, and can choose the wrong order."], "values": {"formation_energy_eV_per_atom": -0.001, "energy_above_hull_meV_per_atom": 62, "cohesive_energy_eV_per_atom": 2.31, "band_gap_eV": 0.0, "states_at_fermi_level_per_eV_per_atom": 0.78, "unenhanced_sommerfeld_coefficient_mJ_per_K2_per_mol_of_atoms": 1.83, "density_g_per_cm3": 3.25, "volume_Å3_per_atom": 43.19, "magnetic_order": "ferromagnetic", "kind_of_order_is_decided_in_this_method": true, "net_moment_μB_per_formula_unit": 1.29, "dimensions_of_bonding": 3, "is_polar": true, "nearest_neighbours_Å": {"La–Mg": 3.42, "Sr–Mg": 3.64, "Sr–La": 3.97}, "neighbours": {"Sr1": "4 Mg at 3.64 Å, 1 La at 3.97 Å and 8 Sr (4 at 4.12 and 4 at 4.44 Å)", "Sr2": "4 La at 4.07 Å and 8 Sr (4 at 4.12 and 4 at 4.44 Å)", "La": "4 Mg at 3.42 Å, 5 Sr (1 at 3.97 and 4 at 4.07 Å) and 4 La at 4.12 Å", "Mg": "4 La at 3.42 Å and 4 Sr at 3.64 Å"}, "lowest_mixture_of_other_formulas": [{"formula": "LaMg", "space_group": "Pm-3m", "share_of_atoms": 0.5, "formation_energy_eV_per_atom": -0.125, "structure_is_from": "the Materials Project"}, {"formula": "Sr", "share_of_atoms": 0.5}], "energy_above_that_mixture_meV_per_atom": 62}, "structure": {"cell": {"a": 4.122, "c": 10.166}, "sites": [["Sr", "1a", 0, 0, 0], ["Sr", "1b", 0.5, 0.5, 0.3292], ["La", "1a", 0, 0, 0.6093], ["Mg", "1b", 0.5, 0.5, 0.7855]], "relaxed_in": "r²SCAN", "before_relaxation": {"source": "a calculated one from the Alexandria database", "space_group": "P4mm", "cell": {"a": 4.032, "c": 10.27}, "sites": [["Sr", "1a", 0, 0, 0], ["Sr", "1b", 0.5, 0.5, 0.3202], ["La", "1a", 0, 0, 0.6034], ["Mg", "1b", 0.5, 0.5, 0.7854]]}}, "run_times": {"relaxation_and_ground_state": ["The learned potential PET-MAD, first guess at the structure, which DFT may not use (4 atoms): 11 s on 4 vCPUs (Intel Xeon).", "r²SCAN single point, 12 runs: from 8 s (4 atoms, 196 k-points, light settings) to 71 s (8 atoms, 98 k-points, spin-polarised, light settings) on 4 vCPUs (AMD EPYC), summing to 5.3 min.", "r²SCAN single point (16 atoms, 72 k-points, spin-polarised, light settings): 2.5 min on 16 vCPUs (Intel Xeon).", "r²SCAN relaxation (4 atoms, 256 k-points, spin-polarised, 6 steps): 64 s on 4 vCPUs (AMD EPYC).", "r²SCAN relaxation, 3 runs (spin-polarised): from 42 s (8 atoms, 128 k-points, 7 steps) to 66 s (8 atoms, 288 k-points, 6 steps) on 16 vCPUs, summing to 2.6 min.", "r²SCAN single point with band energies (4 atoms, 1,280 k-points, bands at 126 k-points, spin-polarised): 36 s on 16 vCPUs (Intel Xeon).", "Together these used 2.0 vCPU-hours."]}}